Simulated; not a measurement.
{"formula": "Ni5Pt3", "space_group": "P4/mmm", "property": "relaxed structure and formation energy", "method": {"name": "r²SCAN", "program": "dft", "known_error": "On magnetic metals in our tests, it missed measured formation enthalpies by 0.08 eV per atom and volumes by 2% on average. Its competing phases and elements may have used one too. Put on one zero, their energies agreed within 0.13 meV per atom in nine of ten, but about one magnetic run in fifty ended in another state."}, "notes": ["A learned potential took the relaxation's first steps, and DFT finished it. No distortion of lower symmetry was looked for, except any that an order of spins or orbitals brings, so the crystal may be unstable against one.", "The values with spin–orbit coupling rest on a further run, with no atom moved and the spins started along c. All the others leave it out.", "The hull is built from a list of measured and predicted phases of these elements, in the same method. Most of those were relaxed by a learned potential and then loosely by DFT, which in a few left the potential's cell as it was.", "In our tests the cohesive energies of 22 transition metals missed by 0.4 eV per atom on average, and a compound carries its elements' errors in proportion.", "The states at the Fermi level are averaged over about 0.1 eV.", "A label such as Ni1 counts that element's sites, in the structure's order.", "The formation energy is relative to ferromagnetic fcc Ni and fcc Pt.", "r²SCAN can give a metal moments that are too large, or that the real one lacks, and can choose the wrong order."], "values": {"formation_energy_eV_per_atom": -0.074, "energy_above_hull_meV_per_atom": 37, "cohesive_energy_eV_per_atom": 5.11, "band_gap_eV": 0.0, "states_at_fermi_level_per_eV_per_atom": 1.1, "unenhanced_sommerfeld_coefficient_mJ_per_K2_per_mol_of_atoms": 2.58, "density_g_per_cm3": 14.59, "volume_Å3_per_atom": 12.5, "magnetic_order": "ferromagnetic", "kind_of_order_is_decided_in_this_method": true, "net_moment_μB_per_formula_unit": 4.97, "formation_energy_with_spin_orbit_eV_per_atom": -0.068, "band_gap_with_spin_orbit_eV": 0.0, "states_at_fermi_level_with_spin_orbit_per_eV_per_atom": 1.12, "dimensions_of_bonding": 3, "is_polar": false, "nearest_neighbours_Å": {"Ni–Ni": 2.44, "Ni–Pt": 2.62}, "neighbours": {"Ni1": "8 Pt at 2.62 Å and 4 Ni at 2.68 Å [cuboctahedron]", "Ni2": "8 Ni (4 at 2.44 and 4 at 2.68 Å) and 4 Pt at 2.62 Å [cuboctahedron]", "Ni3": "8 Ni (4 at 2.44 and 4 at 2.68 Å) and 4 Pt at 2.62 Å [cuboctahedron]", "Pt1": "8 Ni at 2.62 Å and 4 Pt at 2.68 Å [cuboctahedron]", "Pt2": "8 Ni at 2.62 Å and 4 Pt at 2.68 Å [cuboctahedron]"}, "lowest_mixture_of_other_formulas": [{"formula": "Ni3Pt", "space_group": "Pm-3m", "share_of_atoms": 0.5, "formation_energy_eV_per_atom": -0.09, "structure_is_from": "the Materials Project"}, {"formula": "NiPt", "space_group": "P4/mmm", "share_of_atoms": 0.5, "formation_energy_eV_per_atom": -0.132, "structure_is_from": "the Materials Project"}], "energy_above_that_mixture_meV_per_atom": 37}, "structure": {"cell": {"a": 2.68, "c": 13.931}, "sites": [["Ni", "1a", 0, 0, 0], ["Ni", "2g", 0, 0, 0.2601], ["Ni", "2h", 0.5, 0.5, 0.37], ["Pt", "1b", 0, 0, 0.5], ["Pt", "2h", 0.5, 0.5, 0.1299]], "relaxed_in": "r²SCAN", "before_relaxation": {"source": "a calculated one from the Alexandria database", "space_group": "P4/mmm", "cell": {"a": 2.683, "c": 14.298}, "sites": [["Ni", "1a", 0, 0, 0], ["Ni", "2g", 0, 0, 0.2588], ["Ni", "2h", 0.5, 0.5, 0.3706], ["Pt", "1b", 0, 0, 0.5], ["Pt", "2h", 0.5, 0.5, 0.1297]]}}, "notes_on_the_results": {"notes": ["Another structure of this formula, one from Alexandria in space group Cmmm, lies 23 meV per atom below the crystal. That structure has a formation energy of −0.097 eV per atom and 12.5 Å³ per atom, and is listed with 8 atoms in its primitive cell. On its own mesh of k-points, that structure's gap is zero in r²SCAN."]}, "run_times": {"relaxation_and_ground_state": ["The learned potential PET-OMat, first guess at the structure, which DFT may not use (8 atoms): 8 s on 4 vCPUs (Intel Xeon).", "r²SCAN single point, 12 runs: from 8 s (8 atoms, 324 k-points, light settings) to 2.2 min (16 atoms, 196 k-points, spin-polarised, light settings) on 4 vCPUs (AMD EPYC), summing to 6.8 min.", "r²SCAN single point, 11 runs (spin-polarised): from 18 s (16 atoms, 200 k-points, light settings) to 88 s (16 atoms, 513 k-points) on 16 vCPUs (AMD EPYC), summing to 6.6 min.", "r²SCAN relaxation, 5 runs (spin-polarised): from 19 s (8 atoms, 900 k-points, 6 steps) to 1.9 min (16 atoms, 513 k-points, 4 steps) on 16 vCPUs (AMD EPYC), summing to 4.6 min.", "r²SCAN single point, 8 runs (spin-polarised, light settings): from 27 s (8 atoms, 324 k-points) to 9.5 min (16 atoms, 162 k-points) on 4 vCPUs (AMD EPYC), summing to 26 min.", "r²SCAN single point, 4 runs (16 atoms, spin-polarised, light settings): from 48 s to 6.8 min (both of those: 200 k-points) on 16 vCPUs (AMD EPYC), summing to 14 min.", "r²SCAN single point with band energies (8 atoms, 900 k-points, bands at 223 k-points, spin-polarised): 29 s on 16 vCPUs (AMD EPYC).", "r²SCAN single point with density of states (8 atoms, 363 k-points, 2,904-point k-mesh for the density of states, spin-polarised): 15 s on 16 vCPUs (AMD EPYC).", "r²SCAN+SOC single point with density of states (8 atoms, 363 k-points, 2,904-point k-mesh for the density of states): 2.2 min on 16 vCPUs (AMD EPYC).", "Together these used 9.8 vCPU-hours."]}}